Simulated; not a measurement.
{"formula": "Li2Ti6O13", "space_group": "C2/m", "property": "electric field gradients and quadrupole couplings", "method": {"name": "r²SCAN", "program": "dft", "known_error": "In our tests on 74 crystals, 83 quadrupole couplings of various elements lay typically 10% from the measured ones, and within 25% four times in five, though small ones can be far off."}, "notes": ["The gradients are for atoms at rest. Vzz is the tensor's principal value of largest size. A coupling is the size of eQVzz/h, for the isotope's tabulated quadrupole moment Q (Stone, IAEA, INDC(NDS)-0833, 2021). A site's number counts its element's sites in the structure's order.", "The remaining notes are on the crystal's structure and ground state.", "In a wide-gap oxide of Ti, V, Nb, Ta, Mo or W, the gap in r²SCAN is typically 0 to 15% below the measured edge of absorption, by our tests."], "caution": "Some of these results are doubtful; see the notes after them.", "values": {"sites": {"Li": {"Vzz_1e21_V_per_m2": 0.34, "asymmetry": 0.65, "isotope": "7Li", "quadrupole_coupling_size_MHz": 0.325, "highest_NQR_line_MHz": 0.174}, "Ti1": {"Vzz_1e21_V_per_m2": 1.22, "asymmetry": 0.14, "Vzz_axis": "towards a neighbouring O", "isotope": "49Ti", "quadrupole_coupling_size_MHz": 7.28, "highest_NQR_line_MHz": 1.56}, "Ti2": {"Vzz_1e21_V_per_m2": -4.78, "asymmetry": 0.65, "Vzz_axis": "at 26° to its shortest bond (to O)", "isotope": "49Ti", "quadrupole_coupling_size_MHz": 28.6, "highest_NQR_line_MHz": 5.84}, "Ti3": {"Vzz_1e21_V_per_m2": -2.31, "asymmetry": 0.9, "Vzz_axis": "at 33° to its shortest bond (to O)", "isotope": "49Ti", "quadrupole_coupling_size_MHz": 13.8, "highest_NQR_line_MHz": 2.7}, "O1": {"Vzz_1e21_V_per_m2": -1.44, "asymmetry": 0.61, "isotope": "17O", "quadrupole_coupling_size_MHz": 0.894, "highest_NQR_line_MHz": 0.252}, "O2": {"Vzz_1e21_V_per_m2": -0.9, "asymmetry": 0.9, "isotope": "17O", "quadrupole_coupling_size_MHz": 0.555, "highest_NQR_line_MHz": 0.149}, "O3": {"Vzz_1e21_V_per_m2": -1.03, "asymmetry": 0.15, "isotope": "17O", "quadrupole_coupling_size_MHz": 0.637, "highest_NQR_line_MHz": 0.19}, "O4": {"Vzz_1e21_V_per_m2": 1.19, "asymmetry": 0.31, "isotope": "17O", "quadrupole_coupling_size_MHz": 0.739, "highest_NQR_line_MHz": 0.217}, "O5": {"Vzz_1e21_V_per_m2": -1.6, "asymmetry": 0.85, "isotope": "17O", "quadrupole_coupling_size_MHz": 0.988, "highest_NQR_line_MHz": 0.268}, "O6": {"Vzz_1e21_V_per_m2": 2.41, "asymmetry": 0.22, "isotope": "17O", "quadrupole_coupling_size_MHz": 1.49, "highest_NQR_line_MHz": 0.443}, "O7": {"Vzz_1e21_V_per_m2": -3.03, "asymmetry": 0.96, "isotope": "17O", "quadrupole_coupling_size_MHz": 1.88, "highest_NQR_line_MHz": 0.499}}}, "structure": {"cell": {"a": 15.377, "b": 3.743, "c": 9.163, "beta": 99.5}, "sites": [["Li", "4i", 0.049, 0, 0.7527], ["Ti", "4i", 0.115, 0, 0.0939], ["Ti", "4i", 0.167, 0, 0.4354], ["Ti", "4i", 0.2295, 0, 0.7711], ["O", "2a", 0, 0, 0], ["O", "4i", 0.0736, 0, 0.2879], ["O", "4i", 0.1292, 0, 0.6129], ["O", "4i", 0.1584, 0, 0.9049], ["O", "4i", 0.2389, 0, 0.2432], ["O", "4i", 0.2958, 0, 0.5725], ["O", "4i", 0.3531, 0, 0.8878]], "relaxed_in": "r²SCAN", "starting_structure": "a measured one from the Crystallography Open Database"}, "ground_state": {"method": "r²SCAN", "program": "dft", "energy_above_hull_meV_per_atom": 27, "magnetic_order": "none"}, "notes_on_the_results": {"notes": ["Where the asymmetry is near 1, Vzz's sign and axis say little."]}, "run_times": {"this_property": ["r²SCAN single point with electric field gradients (21 atoms, 150 k-points): 12 s on 16 vCPUs (AMD EPYC)."]}}